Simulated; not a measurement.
{"formula": "FeRu2O6", "space_group": "P4_2/mnm", "property": "Bader charges", "method": {"name": "r²SCAN+U (U = 2.5 eV on Fe), with Bader's analysis of the density", "program": "our DFT code", "known_error": "In our tests on over 100 crystals, our DFT code's and VASP's mean charges of an element differed by 0.01 e in the median, and by about 0.3 e at most, in perchlorates, where our DFT code's match a calculation with all the electrons."}, "notes": ["A Bader charge is not an oxidation state: in a salt it's usually smaller, and in an alloy it also counts how the atoms share the space.", "Our own script averages the atoms' charges, and gives any maximum of the density on a bond between two like atoms of a non-metal or metalloid to those atoms.", "Electrons between the atoms, as in an electride, count as an atom's unless the density has a maximum there.", "The remaining notes are on the crystal's structure and ground state.", "r²SCAN+U can choose the wrong magnetic order, or give one to a crystal that really has none."], "caution": "The crystal's structure or ground state is in some doubt; see the notes after the results.", "structure": {"cell": {"a": 4.544, "c": 9.163}, "sites": [["Fe", "2a", 0, 0, 0], ["Ru", "4e", 0, 0, 0.3309], ["O", "4f", 0.3111, 0.3111, 0], ["O", "8j", 0.3001, 0.3001, 0.3307]], "relaxed_in": "r²SCAN+U (U = 2.5 eV on Fe)", "starting_structure": "a guess, made by putting other elements into another crystal's structure, and relaxing or resizing it with learned potentials"}, "values": {"mean_charges_e": {"Fe": 1.95, "Ru": 2.05, "O": -1.01}, "mean_basin_volumes_Å3": {"Fe": 7.6, "Ru": 10.2, "O": 11.1}}, "ground_state": {"method": "r²SCAN+U", "program": "our DFT code", "energy_above_hull_meV_per_atom": 0, "magnetic_order": "antiferromagnetic"}, "notes_on_the_results": {"notes": ["The remaining notes are on the crystal's structure and ground state.", "The crystal comes out as a metal with its U, which suits insulators: a U favours moments, and an order of charges or orbitals that would open a gap can be missed.", "The ground state leaves out spin–orbit coupling, which is strong on Ru, and can change or remove the moments, and with them the order and any gap."]}, "run_times": {"this_property": ["Our DFT code, r²SCAN+U single point with Bader charges (18 atoms, 486 k-points, spin-polarised): 62 s on 16 vCPUs (AMD EPYC)."]}}